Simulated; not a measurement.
{"material": "amorphous SiO₂/largely crystalline HfO₂ with an oxide layer of 50% Dy and 50% Ra, at 3.6×10¹⁴ cations/cm²", "family": "thinner and thicker dipole layers between amorphous silica and largely crystalline hafnia", "design": {"dopant": "Ra", "codopant": "Dy", "share": 50, "cations": 4}, "added_cations_1e14_per_cm2": {"Dy": 1.81, "Ra": 1.81}, "method": "Learned potentials made this structure. NEP89 quenched the two films, and PET-MAD relaxed them, and then, with every mass set to 25 u, melted the middle of the stack at 5000 K, held it at 3200 K for 4.5 ps, cooled it to 1400 K in 9 ps and then to 100 K, and relaxed it. r²SCAN in our DFT code at 500 eV (PAW, Γ point, dipole correction) then relaxed it for up to 12 steps, towards 0.12 eV/Å. Atoms tagged 0 stayed where the potentials put them, and those tagged 2 moved as one body. The undoped stacks' and crystalline oxides' values were calculated beforehand in our DFT code, with the same PAW files. A threshold shift is the vacuum step of a blank, which is the same stack with a layer of HfO₂, less this stack's. The learned potential is poor for open 4f shells, so it melted Y in place of Dy, and only the DFT relaxation tells the two apart. There Dy is trivalent, with its 4f electrons held in the core, so their levels are left out of the gap. The blank's layer has as many cations as this one. What HSE06 adds to the blank is taken from a blank with eight. No cell was tested for whether bonds still join the silica to the hafnia.", "check_against_measurements": "At this dose the method failed its check. With La, Al and Y, mean shifts from the blank were 0.165 V off, where predicting no shift gives 0.166, though the three came out in the measured order. From the stack with no layer, which wasn't the check's zero, they were 0.05 V off. The measured values were interpolated or scaled from other doses, and the other elements and quantities are unchecked at this one. Measured with Dy alone, in other stacks: about −0.25 V from a 1 nm cap, of which an unknown share reached the interface (Van Elshocht et al., Journal of Vacuum Science and Technology B 27, 209, 2009). No measured shift was compared for Ra.", "limits": "There is no silicon channel, gate metal or fixed charge, and the layer was put at the interface by hand. The potentials have no explicit long-range electrostatics. PET-MAD's energies favour large dipoles more than r²SCAN's do, so it probably exaggerates differences between layers. The slab's free faces can set its gap. The melt's height is fixed by an assumed volume for each oxide, which the added thickness mostly repeats.", "note": "This is one small glass. Its step scatters from glass to glass by 0.6 to 1.2 V, depending on the layer, so only the mean of many is a prediction. A state's shares are as our DFT code divides it among the atoms, and another division would give other shares.", "caution": "Some of these results are doubtful; see the notes after them.", "zero_of_the_shifts": "The blank only adds HfO₂ to HfO₂, which should shift nothing, yet its vacuum step lies 0.21 ± 0.05 V from that of the stack with no layer, for an unknown cause. So the zero of these shifts is unsure by about that much, and those from the blank were mostly more negative than the measured ones.", "threshold_shift_of_all_cells_V": {"mean": -0.518, "standard_error": 0.079, "cells": 128, "mean_from_the_stack_with_no_layer": -0.305}, "r2SCAN": {"vacuum_step_hafnia_less_silica_eV": -1.438, "slab_gap_eV": 4.243, "highest_filled_state_shares": {"O": 0.93, "Si": 0.03, "Hf": 0.02, "Ra": 0.01, "Dy": 0.0}, "lowest_empty_state_shares": {"O": 0.4, "Si": 0.0, "Hf": 0.6, "Ra": 0.0, "Dy": 0.0}, "threshold_shift_V": 1.147, "largest_force_left_eV_per_angstrom": 0.08, "dopants": {"Dy": {"effective_coordination_number": 4.73, "oxygen_bond_angstrom": 2.207, "share_of_its_oxygens_on_Si": 0.5, "share_of_its_oxygens_on_Hf": 0.6}, "Ra": {"effective_coordination_number": 6.62, "oxygen_bond_angstrom": 2.816, "share_of_its_oxygens_on_Si": 0.56, "share_of_its_oxygens_on_Hf": 0.56}}, "Si_O_Si_bridges": 45, "oxygens_on_one_Si": 6, "O_O_bonds": 0}, "structure_from_the_learned_potentials": {"cell_angstrom": [10.5, 10.5, 28.0], "elements": "O O O O Si O O Si O Si O Si O O O O O Si Si O O Si Si Si O Si O O O Si O O O Si Si O O O Si O Si O O Si O Si O O Si O O O O O Si O O O O O O Si O Si Si O O O Si O O Si O O Hf O O O O O Hf O Hf Hf O O O Hf Hf O Hf Hf O O Hf Hf O O O O O O O O O Hf O O Hf Hf O O O O O O O Hf O O O Hf Hf Hf O Hf Hf O O O Hf O O O Hf O O O Hf O Hf O Hf O O Ra O Dy Ra O O O Dy", "tags": "111010101100111010101010011111110101000001110000000000011001110011110001112212122212112122222111111122121221212212112121112111222212211221112122111111111", "positions_angstrom": [[2.727, 5.636, 11.616], [7.693, 8.218, 9.822], [9.767, 2.237, 12.198], [5.884, 2.443, 5.632], [0.673, 1.579, 11.768], [0.564, 1.267, 5.547], [7.11, 2.41, 12.435], [8.22, 1.629, 8.432], [8.982, 6.063, 9.42], [3.956, 5.205, 10.533], [4.979, 0.571, 7.398], [3.121, 4.092, 7.815], [6.531, 8.769, 12.187], [0.494, 9.208, 9.851], [1.164, 7.881, 12.063], [8.508, 2.124, 5.393], [9.177, 8.984, 11.834], [9.2, 8.319, 6.01], [1.553, 8.236, 9.104], [8.0, 7.351, 5.403], [5.569, 1.098, 9.904], [5.835, 0.018, 8.651], [7.776, 8.188, 11.463], [1.862, 1.843, 8.91], [3.276, 1.653, 5.764], [4.414, 7.807, 9.191], [8.389, 1.863, 10.008], [3.185, 4.936, 9.161], [0.048, 5.517, 11.616], [1.336, 6.423, 11.235], [8.389, 4.17, 11.085], [1.232, 6.744, 9.67], [7.012, 6.582, 7.68], [9.001, 5.606, 10.975], [3.934, 6.487, 6.302], [3.044, 8.554, 9.659], [9.583, 1.3, 7.629], [5.411, 6.386, 5.608], [4.66, 1.943, 6.582], [0.157, 7.94, 5.36], [6.974, 6.236, 6.079], [0.734, 10.486, 12.13], [3.195, 1.95, 9.848], [8.332, 2.607, 11.462], [1.915, 0.639, 7.818], [9.534, 1.0, 6.026], [1.792, 3.168, 7.947], [2.84, 7.321, 5.443], [8.152, 7.243, 8.641], [7.395, 0.229, 8.244], [2.162, 9.77, 5.557], [4.149, 7.168, 7.744], [7.429, 4.682, 5.761], [3.195, 5.057, 6.527], [1.643, 8.293, 5.94], [2.148, 3.508, 16.966], [4.797, 6.595, 10.25], [9.048, 9.944, 5.758], [7.467, 2.858, 7.674], [8.136, 6.635, 11.866], [4.744, 3.831, 10.941], [4.546, 2.076, 10.752], [4.41, 3.12, 7.671], [1.981, 0.748, 6.172], [2.313, 1.426, 14.263], [0.783, 1.766, 10.142], [5.459, 9.009, 9.01], [1.795, 2.171, 12.828], [7.337, 3.072, 6.066], [9.196, 7.953, 7.612], [1.437, 8.235, 7.537], [0.208, 9.143, 11.44], [5.295, 0.918, 17.507], [0.472, 8.469, 18.981], [2.214, 0.479, 22.212], [0.461, 6.878, 22.636], [6.712, 1.795, 15.178], [2.217, 9.726, 20.628], [7.71, 0.406, 18.044], [5.714, 9.733, 20.624], [9.213, 0.48, 22.21], [5.714, 7.206, 20.825], [9.211, 9.682, 18.544], [5.714, 0.483, 22.208], [9.134, 5.85, 16.851], [0.196, 0.453, 18.271], [5.714, 1.956, 20.818], [7.243, 2.091, 17.036], [7.465, 8.32, 21.108], [7.464, 4.438, 22.581], [5.714, 5.732, 22.213], [0.465, 3.066, 21.11], [3.965, 4.437, 22.585], [0.469, 3.27, 18.96], [7.562, 7.16, 17.327], [0.638, 2.086, 17.246], [6.141, 8.613, 16.787], [2.206, 6.068, 16.711], [5.667, 3.441, 16.964], [0.449, 7.007, 14.989], [0.464, 4.436, 22.581], [9.214, 7.201, 20.815], [2.533, 0.998, 17.668], [7.467, 6.88, 22.635], [7.459, 8.487, 19.009], [7.465, 3.07, 21.107], [2.214, 7.198, 20.822], [9.183, 8.451, 16.971], [3.963, 8.318, 21.112], [9.226, 4.537, 18.46], [7.464, 9.688, 22.583], [0.462, 9.685, 22.579], [7.445, 3.275, 18.899], [2.214, 1.949, 20.82], [2.755, 10.42, 14.042], [3.941, 8.947, 18.847], [3.962, 6.878, 22.64], [5.788, 4.747, 18.516], [9.215, 1.952, 20.82], [0.461, 5.772, 18.589], [3.94, 3.322, 18.946], [2.278, 4.851, 18.495], [3.963, 3.069, 21.11], [4.19, 6.249, 16.037], [7.524, 5.823, 18.85], [2.087, 9.7, 18.415], [2.214, 5.729, 22.213], [5.713, 4.484, 20.626], [3.963, 1.629, 22.636], [3.965, 9.687, 22.585], [3.926, 2.341, 17.092], [7.463, 1.63, 22.633], [9.212, 9.729, 20.625], [1.038, 1.7, 15.263], [5.796, 9.702, 18.379], [9.215, 4.478, 20.624], [0.464, 1.627, 22.639], [4.189, 4.822, 14.739], [0.369, 7.142, 16.981], [1.661, 8.819, 16.683], [9.214, 5.732, 22.207], [9.232, 2.918, 16.98], [0.465, 8.315, 21.107], [2.216, 4.478, 20.629], [6.105, 5.95, 16.689], [5.562, 9.862, 14.136], [3.846, 7.733, 14.802], [5.488, 3.01, 13.78], [1.305, 4.619, 14.403], [4.084, 5.822, 18.308], [4.502, 1.68, 12.301], [3.624, 2.145, 14.981], [1.914, 8.524, 14.498]]}, "structure_after_r2SCAN": {"cell_angstrom": [10.5, 10.5, 28.0], "elements": "O O O O Si O O Si O Si O Si O O O O O Si Si O O Si Si Si O Si O O O Si O O O Si Si O O O Si O Si O O Si O Si O O Si O O O O O Si O O O O O O Si O Si Si O O O Si O O Si O O Hf O O O O O Hf O Hf Hf O O O Hf Hf O Hf Hf O O Hf Hf O O O O O O O O O Hf O O Hf Hf O O O O O O O Hf O O O Hf Hf Hf O Hf Hf O O O Hf O O O Hf O O O Hf O Hf O Hf O O Ra O Dy Ra O O O Dy", "tags": "111010101100111010101010011111110101000001110000000000011001110011110001112212122212112122222111111122121221212212112121112111222212211221112122111111111", "positions_angstrom": [[2.699, 5.594, 11.587], [7.618, 8.151, 9.827], [9.767, 2.295, 12.156], [5.884, 2.443, 5.632], [0.581, 1.5, 11.661], [0.564, 1.267, 5.547], [7.116, 2.582, 12.392], [8.22, 1.629, 8.432], [9.058, 6.097, 9.358], [3.954, 5.189, 10.529], [4.979, 0.571, 7.398], [3.121, 4.092, 7.815], [6.443, 8.525, 12.196], [0.397, 9.113, 9.79], [1.086, 7.799, 11.953], [8.508, 2.124, 5.393], [9.095, 8.787, 11.83], [9.2, 8.319, 6.01], [1.53, 8.19, 9.095], [8.0, 7.351, 5.403], [5.573, 1.126, 9.863], [5.835, 0.018, 8.651], [7.695, 8.005, 11.461], [1.862, 1.843, 8.91], [3.276, 1.653, 5.764], [4.393, 7.804, 9.2], [8.382, 1.724, 10.025], [3.189, 4.932, 9.153], [0.042, 5.405, 11.521], [1.31, 6.338, 11.155], [8.435, 4.074, 10.756], [1.246, 6.671, 9.596], [7.012, 6.582, 7.68], [9.014, 5.518, 10.861], [3.934, 6.487, 6.302], [3.007, 8.528, 9.674], [9.583, 1.3, 7.629], [5.411, 6.386, 5.608], [4.66, 1.943, 6.582], [0.157, 7.94, 5.36], [6.974, 6.236, 6.079], [0.497, 10.428, 12.024], [3.171, 1.931, 9.855], [8.324, 2.606, 11.395], [1.915, 0.639, 7.818], [9.534, 1.0, 6.026], [1.792, 3.168, 7.947], [2.84, 7.321, 5.443], [8.152, 7.243, 8.641], [7.395, 0.229, 8.244], [2.162, 9.77, 5.557], [4.149, 7.168, 7.744], [7.429, 4.682, 5.761], [3.195, 5.057, 6.527], [1.643, 8.293, 5.94], [1.99, 3.061, 16.676], [4.782, 6.586, 10.25], [9.048, 9.944, 5.758], [7.467, 2.858, 7.674], [8.083, 6.44, 11.792], [4.724, 3.802, 10.904], [4.541, 2.07, 10.725], [4.41, 3.12, 7.671], [1.981, 0.748, 6.172], [2.243, 1.068, 14.004], [0.721, 1.735, 10.06], [5.418, 9.025, 9.024], [1.811, 1.964, 12.641], [7.337, 3.072, 6.066], [9.196, 7.953, 7.612], [1.437, 8.235, 7.537], [0.083, 9.04, 11.368], [5.132, 0.416, 17.158], [0.29, 8.001, 18.668], [2.041, 0.006, 21.884], [0.288, 6.404, 22.308], [6.7, 1.349, 14.917], [2.044, 9.253, 20.3], [7.521, -0.094, 17.763], [5.541, 9.26, 20.296], [9.04, 0.007, 21.882], [5.541, 6.733, 20.497], [9.039, 9.201, 18.218], [5.54, 0.01, 21.881], [8.97, 5.375, 16.522], [0.005, -0.023, 17.91], [5.54, 1.483, 20.491], [7.1, 1.606, 16.77], [7.292, 7.847, 20.78], [7.291, 3.964, 22.253], [5.54, 5.259, 21.885], [0.292, 2.592, 20.782], [3.792, 3.964, 22.257], [0.312, 2.805, 18.65], [7.394, 6.673, 16.999], [0.484, 1.63, 16.934], [5.924, 8.095, 16.494], [2.038, 5.661, 16.459], [5.512, 2.956, 16.61], [0.297, 6.633, 14.685], [0.291, 3.962, 22.253], [9.041, 6.728, 20.487], [2.36, 0.555, 17.424], [7.294, 6.407, 22.307], [7.289, 7.992, 18.685], [7.292, 2.596, 20.779], [2.041, 6.725, 20.494], [8.994, 7.996, 16.637], [3.79, 7.845, 20.784], [9.07, 4.075, 18.133], [7.291, 9.214, 22.255], [0.289, 9.212, 22.251], [7.259, 2.807, 18.595], [2.041, 1.475, 20.492], [2.618, 10.063, 13.698], [3.76, 8.474, 18.531], [3.789, 6.405, 22.312], [5.628, 4.27, 18.18], [9.042, 1.478, 20.493], [0.271, 5.307, 18.276], [3.802, 2.872, 18.645], [2.098, 4.41, 18.176], [3.79, 2.596, 20.782], [4.02, 5.898, 15.799], [7.365, 5.347, 18.528], [1.905, 9.248, 18.118], [2.04, 5.256, 21.886], [5.54, 4.011, 20.298], [3.79, 1.155, 22.308], [3.792, 9.214, 22.257], [3.762, 1.869, 16.842], [7.29, 1.157, 22.306], [9.038, 9.256, 20.297], [0.935, 1.265, 14.977], [5.625, 9.215, 18.062], [9.042, 4.005, 20.296], [0.291, 1.154, 22.311], [3.999, 4.476, 14.522], [0.191, 6.702, 16.647], [1.474, 8.402, 16.397], [9.04, 5.258, 21.88], [9.077, 2.454, 16.702], [0.292, 7.842, 20.779], [2.043, 4.004, 20.301], [5.949, 5.445, 16.376], [5.327, 9.605, 14.081], [3.67, 7.378, 14.587], [5.452, 2.806, 13.782], [1.137, 4.221, 14.125], [3.931, 5.365, 18.028], [4.516, 1.596, 12.243], [3.544, 1.717, 14.782], [1.777, 8.169, 14.245]]}, "notes_on_the_results": {"known_limit": "Where our DFT code holds a lanthanide's 4f shell in the core, it uses pslibrary's PAW files with an added f projector. That projector was set by agreement with VASP, so a repeat in VASP isn't wholly independent. "}, "run_times": ["melt and quench of 2 cells with the learned potential PET-MAD, 64 runs (153 atoms): 2,595 to 5,361 s each on 4 vCPUs (AMD EPYC, Intel Xeon).", "r²SCAN relaxation in our DFT code, 128 runs (153 atoms): 208 to 2,687 s each on 16 vCPUs (AMD EPYC, Intel Xeon).", "HSE06 single point in our DFT code, 4 runs (153 atoms): 413 to 945 s each on 16 vCPUs (AMD EPYC, Intel Xeon)."]}